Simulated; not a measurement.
{"fragment": "CHCHC", "formula": "C3H2", "face": "NiSi₂(111)", "about": "Part of a network of reactions for the thermal atomic layer deposition of NiSi2 on itself. The slab was cut from the crystal at rev-vdW-DF2's lattice (a = 5.437 Å), and is 10.9 Å thick, with its lowest 50% of atoms held and Si outermost. In rev-vdW-DF2 it had the lowest surface energy of 18 endings of 9 low-index faces that aren't polar, each in its smallest cell, at chemical potentials midway between those of the film's equilibria with its two neighbouring solids. In rev-vdW-DF2's tests of this slab with Cl, CO and an adatom, a finer k-mesh than the energies' moved an energy of adsorption by up to 0.02 eV (2.5%), a wider cell (where the site was the same) by 0.009 eV (1.1%), and more held layers by 0.01 eV (1.2%), where the percentages are of those energies' mean size.", "method": "Plane-wave PAW DFT. rev-vdW-DF2 made the structures and vibrations, from starts that learned potentials proposed, and r²SCAN+rVV10, optB88-vdW and RPBE are single points on those structures. optB88-vdW is close kin to rev-vdW-DF2, so their agreement shows little, and RPBE has no dispersion, so it binds large fragments too weakly. A star marks what is adsorbed. Each fragment is alone in its cell on a clean face, where a film that grows is crowded and rough. Energies are electronic, with no zero-point energy unless they say so. The slab is Ni36Si72, with its lowest 54 atoms held, in a cell of 1.15 nm² by 27.5 Å, with a dipole correction. Its k-mesh is 2×2 shifted for structures and 3×3 shifted for energies, which are extrapolated from a Gaussian smearing of 0.2 eV. Each energy had a search for lower electronic states. rev-vdW-DF2's also tested for a magnet, and the other methods have spin only where it found one. Free molecules and solids were relaxed in rev-vdW-DF2 too, in cells and meshes of their own, and each method has one cutoff for them and the slab. Atoms count as bonded within 1.22 times the sum of their covalent radii plus 0.1 Å, and hollows of different stacking aren't told apart. Wavenumbers are with the slab held still, so by the reduced mass the stretch of a bond to one of its atoms is too low, by up to about half where that atom is much the lighter.", "search": "The learned potential PET-MAD relaxed 112 starts, which were made by docking it at random sites. It then tried 64 changes to the lowest. Another learned potential relaxed 144 more starts. DFT relaxed 2 of the proposed structures.", "known_errors": ["Against 9 binding energies of H, O and small molecules on Ru, Rh and Ir, derived from measurements, the mean absolute error was 0.33 eV (29% of the mean size) in rev-vdW-DF2, 0.49 (43%) in r²SCAN+rVV10, 0.33 (29%) in optB88-vdW and 0.29 (25%) in RPBE. In rev-vdW-DF2, all of them were too strong. RPBE's error is mostly that of NH₃ and two alkanes, which it binds too weakly or not at all. In rev-vdW-DF2, 7 differences between them of over 0.2 eV (0.61 on average) were 25% off, and 100% had the right sign. So rev-vdW-DF2 missed our pass mark (0.2 eV and 25%, with differences under 50% off and 85% right in sign). Trends between faces are barely tested. No measured case had a halogen, a precursor or a large ligand, or was on Mo or a compound.", "A random 75 early fragments were searched again, about three times as hard and from another seed. In rev-vdW-DF2 that found a state over 0.1 eV lower (3% of a mean formation energy) in 6 of them, by at most 0.8 eV. The larger ones among them had had about 50 to 65 starts on PET-MAD, where later ones have 112."], "first_starts_that_became_something_else_on_PET-MAD": {"cyclo[CCHCH]*": 16}, "formation_energy_eV": {"reaction": "3 CH4(g) → CHCHC* + 5 H2(g)", "rev-vdW-DF2": 4.08, "r²SCAN+rVV10": 4.54, "optB88-vdW": 3.98, "RPBE": 4.87, "range": "0.89 eV, 20% of their mean size (0.56 eV without RPBE)", "signs": "agree"}, "in_rev-vdW-DF2": {"bonded": "C to 1 Ni and 2 Si; C to 1 Si", "bonds_to_the_slab_Å": {"C1–Si(s)": [1.92, 1.92], "C1–Ni(s)": [2.04], "C4–Si(s)": [1.86]}, "own_bonds_Å": {"C1–C2": 1.47, "C2–H3": 1.1, "C2–C4": 1.35, "C4–H5": 1.09}, "bader_charge_e": -2.06, "bader_charges_e": {"C1": -1.4, "C2": -0.01, "H3": 0.04, "C4": -0.73, "H5": 0.04}, "work_function_eV": {"clean": 4.74, "with_it": 4.56}, "d_band_centre_of_the_bonded_atoms_when_clean_eV": -2.67, "largest_move_of_a_slab_atom_Å": 0.34, "poses_and_their_eV_above_it_on_the_structures_mesh": [["C to 1 Ni and 2 Si; C to 1 Si", 0.0], ["C to 1 Ni and 1 Si; C to 1 Si", 0.58]], "structure_Å": "C1 0.00 0.00 0.99; C2 0.90 -0.52 2.03; H3 0.59 -0.35 3.08; C4 2.05 -1.18 1.76; H5 2.69 -1.56 2.56; Ni(s) 0.57 -0.33 -0.95; Si(s) -1.34 -1.13 0.19; Si(s) 0.31 1.72 0.20; Si(s) 2.43 -1.41 -0.04"}, "run_times": ["a search for a fragment's poses with the learned potential PET-MAD (113 atoms): 751 s on 16 vCPUs (AMD EPYC).", "relaxations with a learned potential, and not DFT (113 atoms): 26 s on one shared H100.", "rev-vdW-DF2 relaxation of a slab, 3 runs (108 to 113 atoms): 33 to 172 s each on 16 vCPUs (AMD EPYC).", "rev-vdW-DF2 single point on a slab, with a search for lower electronic states, 3 runs (108 to 113 atoms): 26 to 440 s each on 16 vCPUs (AMD EPYC).", "r²SCAN+rVV10 single point on a slab, with a search for lower electronic states, 2 runs (108 to 113 atoms): 128 to 207 s each on 16 vCPUs (AMD EPYC).", "optB88-vdW single point on a slab, with a search for lower electronic states, 2 runs (108 to 113 atoms): 47 to 96 s each on 16 vCPUs (AMD EPYC).", "RPBE single point on a slab, with a search for lower electronic states, 2 runs (108 to 113 atoms): 45 to 60 s each on 16 vCPUs (AMD EPYC).", "rev-vdW-DF2 force constants of an adsorbate by finite differences in the DFT code (113 atoms): 500 s on 16 vCPUs (AMD EPYC)."]}